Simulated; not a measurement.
{"formula": "KNaThF6", "space_group": "P-3", "property": "Seebeck coefficient against doping and temperature", "of": {"carriers": "electrons"}, "method": {"name": "Boltzmann equation at a constant relaxation time, on HSE06's bands with spin–orbit coupling, as our own script fitted them to its levels and r²SCAN's", "program": "The DFT code and BoltzTraP2 26.3.1", "known_error": "In our only tests with gaps over 1 eV in r²SCAN, on three oxides and TiCoSb, whose gaps reach 2.2 eV, it fell short of all 14 measured coefficients, typically by a third."}, "notes": ["BoltzTraP2 interpolated the bands from 33 k-points that symmetry leaves distinct, and misses further points near the edges by about 1 meV.", "Each mass is that of one parabolic band with as many electrons and the same conductivity or Seebeck coefficient.", "The values without an axis are for grains of all orientations side by side.", "While one sign of carrier conducts, the coefficient depends on how the relaxation time changes with energy, and not on its length. The second set of values has scattering in proportion to the density of states, which in doped crystals missed measurements by more, nearly always falling short, and sometimes had the wrong sign.", "The highest power factor is sought among the dopings of 10¹⁷ to 10²¹ per cm³ that give the coefficient the carriers' own sign, and leave the Fermi level within 0.5 eV of the gap.", "Doping only moves the Fermi level in the static crystal's bands, which is crude at 10²¹ per cm³. Phonon drag and polarons are left out, and whether the crystal can be so doped or so heated isn't calculated.", "The remaining notes are on the crystal's structure and ground state.", "The gap of a halide in r²SCAN is typically 25 to 35% too narrow, by our tests.", "With spin–orbit coupling a gap in r²SCAN is usually too narrow, so it needn't be nearer the real one than the gap without."], "structure": {"cell": {"a": 6.288, "c": 7.864}, "sites": [["K", "2d", "1/3", "2/3", 0.1096], ["Na", "2c", 0, 0, 0.2657], ["Th", "2d", "1/3", "2/3", 0.6234], ["F", "6g", 0.0774, 0.3875, 0.4011], ["F", "6g", 0.1052, 0.381, 0.8247]], "relaxed_in": "r²SCAN", "starting_structure": "a measured one from the Crystallography Open Database"}, "values": {"net_doping_per_cm3": [1e+18, 1e+19, 1e+20, 1e+21], "seebeck_coefficient_microvolt_per_K": {"300 K": [-492, -298, -136, -57], "600 K": [-676, -478, -286, -125], "900 K": [-763, -565, -368, -182]}, "seebeck_coefficient_with_scattering_by_density_of_states_microvolt_per_K": {"300 K": [-422, -228, -56, 89], "600 K": [-592, -394, -199, -16], "900 K": [-684, -486, -288, -96]}, "seebeck_coefficient_by_axis_microvolt_per_K": {"a": {"300 K": [-498, -305, -144, -63], "600 K": [-682, -484, -292, -129], "900 K": [-767, -569, -372, -185]}, "c": {"300 K": [-480, -286, -119, -37], "600 K": [-661, -463, -271, -113], "900 K": [-753, -554, -358, -173]}}, "conductivity_over_relaxation_time_1e18_per_ohm_m_s": {"300 K": [0.019, 0.18, 1.2, 3.6], "600 K": [0.0039, 0.039, 0.35, 2.1], "900 K": [0.0016, 0.016, 0.15, 1.2]}, "conductivity_over_relaxation_time_by_axis_1e18_per_ohm_m_s": {"a": {"300 K": [0.019, 0.18, 1.3, 4.0], "600 K": [0.0041, 0.04, 0.37, 2.3], "900 K": [0.0017, 0.017, 0.16, 1.3]}, "c": {"300 K": [0.019, 0.18, 1.2, 2.7], "600 K": [0.0035, 0.035, 0.31, 1.7], "900 K": [0.0013, 0.013, 0.13, 0.97]}}, "fermi_level_above_the_conduction_band_bottom_eV": {"300 K": [-0.09, -0.03, 0.04, 0.12], "600 K": [-0.3, -0.18, -0.06, 0.07], "900 K": [-0.55, -0.37, -0.19, -0.01]}, "conductivity_mass_in_electron_masses": {"300 K": [1.5, 1.6, 2.3, 7.9], "600 K": [7.2, 7.3, 8.0, 14], "900 K": [18, 18, 19, 24]}, "seebeck_mass_in_electron_masses": {"300 K": [0.99, 1.0, 1.1, 1.9], "600 K": [2.0, 2.1, 2.1, 2.4], "900 K": [2.7, 2.7, 2.7, 2.7]}, "highest_power_factor_over_relaxation_time_1e10_W_per_m_K2_s": {"300 K": 2.4, "600 K": 3.7, "900 K": 3.9}, "doping_at_that_power_factor_per_cm3": {"300 K": 6e+19, "600 K": 4e+20, "900 K": 9e+20}, "seebeck_coefficient_at_that_power_factor_microvolt_per_K": {"300 K": -165, "600 K": -183, "900 K": -194}, "gap_of_these_bands_eV": 9.16}, "ground_state": {"method": "r²SCAN", "program": "dft", "energy_above_hull_meV_per_atom": 0, "magnetic_order": "none"}, "notes_on_the_results": {"notes": ["The bands are r²SCAN's, corrected by a fit to HSE06's own levels at 33 k-points. Near the edges the fit misses a point that is left out of it by about 18 meV, on average.", "The bands have a gap of 9.16 eV, against a gap of 7.34 eV in r²SCAN with spin–orbit coupling. HSE06 places f bands only roughly, so these results would be unreliable if the narrow f bands of Th lay near a band edge, which this calculation doesn't tell.", "Within 0.3 eV of their bottom, the conduction bands have minima at Γ (one valley), at Γ (one valley, 0.12 eV higher), at K (2 valleys, 0.24 eV higher) and at a point near k = (0.33, 0.33, 0.08) (2 valleys, 0.30 eV higher). Here k is in the reciprocal axes of the conventional cell. Valleys with a barrier of under 15 meV between them count as one."]}, "run_times": {"this_property": ["r²SCAN+SOC single point with band energies, 4 runs (18 atoms, 36 k-points): from 7 s (bands at 12 k-points) to 34 s (bands at 30 k-points) on 16 vCPUs, summing to 82 s.", "Gaussian-process model of a hybrid's correction to the bands, 3 runs: 1 to 2 s each on 4 vCPUs (AMD EPYC), summing to 4 s.", "HSE06+SOC single point with band energies, 3 runs (18 atoms, 18 k-points, bands at 9 k-points, light settings): 74 s to 2.9 min each on 16 vCPUs, summing to 6.7 min.", "BoltzTraP2, band interpolation and Boltzmann transport (18 atoms, 33 bands, 33 irreducible k-points): 7 s on 4 vCPUs (AMD EPYC).", "BoltzTraP2, band interpolation and search for valleys (18 atoms, 33 bands, 33 irreducible k-points): 2 s on 4 vCPUs (AMD EPYC).", "Together these used 2.2 vCPU-hours."]}}